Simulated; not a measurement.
{"formula": "V4OF11", "space_group": "C2", "property": "relaxed structure and formation energy", "method": {"name": "r²SCAN+U (U = 1 eV on V)", "program": "dft", "known_error": "On oxides and halides with a U in our tests, it missed measured formation enthalpies by 0.03 eV per atom and volumes by 1% on average. Its competing phases and elements may have used any of our builds. Put on one zero, their energies agreed within 0.13 meV per atom in nine of ten, but about one magnetic run in fifty ended in another state."}, "notes": ["The hull is built from a list of measured and predicted phases of these elements, in the same method. Most of those were relaxed by a learned potential and then loosely by DFT, which in a few left the potential's cell as it was.", "The energies of the metals with a U, and of O₂, F₂ and Cl₂, each have a shift that is fitted to measured formation enthalpies.", "In our tests on fluorides of Cr and Co, the method favoured the metal's higher valence by about 0.2 eV per metal atom, which bears on the energy above the hull.", "A label such as V1 counts that element's sites, in the structure's order.", "The formation energy is relative to V's fitted energy, O₂'s fitted energy and F₂'s fitted energy.", "The relaxed crystal is itself among the listed phases, one from the Materials Project.", "In our tests on five chlorides and bromides, the gap in r²SCAN with a U was up to 1.5 eV too narrow. We have tested no fluoride, whose gap may be several eV too narrow.", "r²SCAN+U can choose the wrong magnetic order, or give one to a crystal that really has none."], "caution": "Some of these results are doubtful; see the notes after them.", "values": {"formation_energy_eV_per_atom": -3.112, "energy_above_hull_meV_per_atom": 4, "band_gap_eV": 0.77, "density_g_per_cm3": 3.6, "volume_Å3_per_atom": 12.35, "magnetic_order": "ferromagnetic", "kind_of_order_is_decided_in_this_method": true, "net_moment_μB_per_formula_unit": 7.0, "dimensions_of_bonding": 3, "is_polar": true, "nearest_neighbours_Å": {"V–O": 1.76, "V–F": 1.92}, "neighbours": {"V1": "1 O at 1.76 Å and 5 F at 1.92 to 1.96 Å [VOF₅ octahedron, angles 86 to 95°]", "V2": "6 F (2 at 1.93, 2 at 1.94 and 2 at 1.95 Å) [VF₆ octahedron]", "O": "2 V at 1.76 Å (151° apart)", "F1, F2, F3, F4, F5 and F6": "2 V at 1.92 to 1.96 Å (141 to 147° apart)"}, "shortest_distances_of_other_pairs_Å": {"V–V": 3.4}, "lowest_mixture_of_other_formulas": [{"formula": "VF3", "space_group": "R-3c", "share_of_atoms": 0.5, "formation_energy_eV_per_atom": -3.192}, {"formula": "V2OF5", "space_group": "C2", "share_of_atoms": 0.5, "formation_energy_eV_per_atom": -3.04, "structure_is_from": "the Materials Project"}], "energy_above_that_mixture_meV_per_atom": 4}, "structure": {"cell": {"a": 9.339, "b": 5.078, "c": 8.738, "beta": 107.51}, "sites": [["V", "4c", 0.1166, 0, 0.8837], ["V", "4c", 0.1265, 0.4938, 0.3734], ["O", "2a", 0, 0.0871, 0], ["F", "2b", 0, 0.6085, 0.5], ["F", "4c", 0.004, 0.1825, 0.3085], ["F", "4c", 0.0052, 0.6797, 0.8104], ["F", "4c", 0.2441, 0.3049, 0.9399], ["F", "4c", 0.245, 0.8893, 0.754], ["F", "4c", 0.2483, 0.8051, 0.4398]], "relaxed_in": "r²SCAN+U (U = 1 eV on V)", "before_relaxation": {"source": "a calculated one from the Alexandria database", "space_group": "C2", "cell": {"a": 9.516, "b": 5.287, "c": 9.06, "beta": 107.99}, "sites": [["V", "4c", 0.117, 0, 0.8831], ["V", "4c", 0.1265, 0.4959, 0.3734], ["O", "2a", 0, 0.0686, 0], ["F", "2b", 0, 0.593, 0.5], ["F", "4c", 0.0049, 0.1916, 0.3], ["F", "4c", 0.0065, 0.6879, 0.8022], ["F", "4c", 0.2418, 0.3002, 0.9488], ["F", "4c", 0.2445, 0.9097, 0.754], ["F", "4c", 0.2473, 0.8006, 0.4485]]}}, "notes_on_the_results": {"notes": ["DFT reaches this structure both by itself and after a learned potential has taken the relaxation's first steps. No distortion of lower symmetry was looked for, except any that an order of spins or orbitals brings, so the crystal may be unstable against one.", "Through its 1 O and 5 F, V1 shares corners with 6 V (V–O/F–V 141 to 151°). Through its 6 F, V2 shares corners with 6 V (V–F–V 141 to 147°).", "Another structure of this formula, one from the Materials Project in space group P1, lies 5 meV per atom below the crystal, which counts as a tie, and its volume is about 2% larger.", "Occupations of the d shells' natural orbitals, out of 1 for each spin, with U = 1 eV on V: V1, majority 0.98, 0.68, 0.28, 0.20, 0.19 and minority 0.24, 0.18, 0.13, 0.11, 0.07; V2, majority 0.98 × 2, 0.20, 0.19, 0.13 and minority 0.17 × 2, 0.09, 0.07 × 2.", "The electrons with a U may settle in several states, and this is the lowest that a search found in this cell.", "Whether the band gap is direct is left open, since the calculated cell is nearly 2 copies of a smaller one, whose bands it folds together."]}, "run_times": {"relaxation_and_ground_state": ["The learned potential PET-OMat, first guess at the structure, which DFT may not use (16 atoms): 8 s on 4 vCPUs (Intel Xeon).", "r²SCAN+U single point, 7 runs (16 atoms): from 21 s (30 k-points, spin-polarised, light settings) to 72 s (64 k-points, spin-polarised) on 4 vCPUs (Intel Xeon), summing to 5.4 min.", "r²SCAN+U single point, 28 runs (spin-polarised): from 15 s (16 atoms, 108 k-points, light settings) to 93 s (32 atoms, 120 k-points) on 16 vCPUs, summing to 18 min.", "r²SCAN+U search for the lowest filling of the orbitals, 3 runs (16 atoms, 15 k-points, spin-polarised, light settings): 35 s to 8.3 min each on 4 vCPUs (Intel Xeon), summing to 12 min.", "r²SCAN+U relaxation, 4 runs (spin-polarised): from 19 s (16 atoms, 64 k-points, 6 steps) to 2.3 min (32 atoms, 120 k-points, 5 steps) on 16 vCPUs (Intel Xeon), summing to 5.1 min.", "r²SCAN+U single point, 4 runs (32 atoms, spin-polarised, light settings): from 39 s (49 k-points) to 69 s (48 k-points) on 16 vCPUs (Intel Xeon), summing to 3.6 min.", "r²SCAN+U single point with band energies, 2 runs (16 atoms, 240 k-points, spin-polarised): 33 s (bands at 24 k-points) and 57 s (bands at 181 k-points) on 16 vCPUs (Intel Xeon).", "Together these used 8.6 vCPU-hours."]}}